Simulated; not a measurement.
{"material": "amorphous Si₇₇Al₂₃ oxynitride with 28% N", "family": "silicate glasses and oxynitrides", "design": {"base": "Si", "second": "Al", "second_percent": 23, "third": null, "third_percent": 0, "fourth": null, "fourth_percent": 0, "nitrogen": 28}, "nominal_atomic_percent": {"Al": 8.67, "N": 17.45, "O": 44.87, "Si": 29.02}, "method": "One cell of this glass, which learned potentials quenched from the melt and DFT then relaxed. One cell's values scatter about the glass's. Springs kept the hot anions from pairing. So fast a quench leaves more disorder than a real glass has, and the composition may really crystallise or unmix. VASP then calculated the cells in r²SCAN+rVV10 at one k-point, without spin. A cell counts as relaxed if no force is over 0.15 eV/Å. A learned potential proposes how the ions follow a strain or a field, and directions in which it slides are pinned. That can leave one cell's modulus a fifth too high. The moduli are Voigt's averages, an upper bound. Neighbours are counted within 1.32 times the cation's usual distance to its three nearest anions, and their means are over the cations. The mean bond length averages each kind of bond's median. The formation energy is from the elements' crystals and molecules, whose runs had their own cutoff and k-meshes, with no correction. The electrons' responses are plain r²SCAN's. The spectrum is of independent electrons on a finer mesh, with the empty bands raised by HSE06's shift. Tauc's line is fitted where α is 30,000 to 200,000 per cm, and no gap is given where it ends well below the cells' lowest transitions. The index is at 633 nm, from ε∞ in a finite field, with that spectrum's dispersion.", "check_against_measurements": {"summary": "Against measurements on dense films and bulk glasses of oxides and oxynitrides, this method's mean error, and its root-mean-square error in a change, were: density 1% low and 5% (45 cases); Young's modulus 18% low and 21% (29 cases); index 1% high and 3% (34 cases); dielectric constant κ 3% low and 37% (76 cases); Tauc gap 13% low and 23% (31 cases, and 1 with no value). Over amorphous materials of all sorts, they were 1% high and 2% for 50 bond lengths, and 1% high and 13% for 53 coordination numbers. No formation energy or thermal conductivity was compared.", "properties": {"density": {"bar": "met", "least_change_taken_as_resolved": "12%"}, "Young's modulus": {"bar": "missed, with an error in a change of 21% (23% among films), against a bar of 11% and 64% for predicting no change", "least_change_taken_as_resolved": "26%"}, "refractive index": {"bar": "missed, with an error in a change of 4.1% among films, against a bar of 3.5% and 19% for predicting no change", "least_change_taken_as_resolved": "7%"}, "dielectric constant κ": {"bar": "missed, with an error in a change of 37% (45% among films), against a bar of 15% and 90% for predicting no change", "least_change_taken_as_resolved": "57%"}, "Tauc gap": {"bar": "missed, with an error in a change of 23%, against a bar of 9% and 39% for predicting no change", "least_change_taken_as_resolved": "26%"}, "mean bond length": {"bar": "missed, with an error in a change of 2.7% among films, against a bar of 2% and 22% for predicting no change", "least_change_taken_as_resolved": "4%"}, "mean coordination number": {"bar": "missed, with an error in a change of 13% (15% among films), against a bar of 10% and 69% for predicting no change", "least_change_taken_as_resolved": "17%"}}}, "atoms_in_the_cell": {"Al": 8, "N": 18, "O": 45, "Si": 30}, "density_g_per_cm3": 2.738, "youngs_modulus_gpa": 116.617, "mean_coordination": 4.079, "mean_bond_length_angstrom": 1.703, "formation_energy_ev_per_atom": -2.352, "static_dielectric_constant": 6.59, "refractive_index": 1.697, "tauc_gap_ev": 5.233, "bulk_modulus_gpa": 81.42, "shear_modulus_gpa": 46.23, "electronic_dielectric_constant": 2.825, "hse06_gap_between_levels_at_gamma_ev": 3.946, "failures": [], "structure_from_the_learned_potential": {"cubic_cell_side_angstrom": 10.74, "positions_angstrom": {"Al": [[4.918, 10.234, 9.902], [8.427, 8.843, 5.308], [5.927, 2.759, 9.334], [1.394, 2.759, 5.048], [2.385, 4.012, 3.02], [1.675, 6.933, 7.645], [10.265, 6.825, 10.402], [5.89, 7.541, 0.432]], "N": [[9.097, 10.522, 5.685], [8.238, 8.399, 7.321], [9.881, 6.171, 5.244], [6.379, 3.672, 3.023], [6.537, 9.382, 9.819], [6.811, 6.934, 9.506], [8.909, 10.554, 0.568], [3.637, 9.396, 0.124], [0.103, 9.588, 7.601], [0.924, 10.51, 10.124], [1.322, 7.184, 0.233], [0.679, 3.653, 9.212], [2.32, 8.368, 8.647], [10.527, 6.819, 8.054], [5.167, 8.532, 2.23], [9.476, 8.504, 9.937], [9.91, 1.775, 7.529], [7.895, 6.035, 2.891]], "O": [[9.423, 2.257, 1.688], [8.966, 2.683, 9.851], [8.988, 5.295, 9.764], [6.148, 2.595, 5.644], [5.797, 10.61, 6.392], [2.527, 8.201, 2.291], [1.192, 3.134, 2.172], [2.842, 2.444, 3.959], [8.288, 2.087, 4.387], [0.23, 9.196, 1.705], [8.893, 8.339, 3.655], [5.515, 8.322, 7.442], [6.638, 8.547, 4.915], [5.454, 6.32, 3.842], [3.265, 2.985, 8.791], [4.714, 1.084, 9.184], [7.773, 4.551, 5.049], [4.315, 8.581, 4.975], [5.641, 5.721, 1.257], [8.647, 0.046, 8.537], [10.321, 4.447, 0.789], [6.313, 4.398, 8.938], [3.126, 4.493, 10.69], [9.886, 7.008, 1.444], [3.159, 10.667, 2.587], [2.436, 0.311, 8.034], [7.012, 1.189, 1.995], [3.404, 5.2, 2.341], [4.047, 1.754, 6.682], [1.592, 2.718, 6.753], [7.041, 1.965, 8.296], [1.506, 4.55, 4.51], [4.839, 0.813, 4.298], [9.241, 0.159, 3.129], [0.846, 6.747, 3.241], [7.597, 8.15, 1.159], [9.826, 4.244, 3.371], [8.096, 5.63, 7.414], [6.091, 2.916, 0.288], [10.279, 4.296, 6.926], [4.034, 6.93, 10.736], [2.455, 5.53, 8.341], [0.121, 1.707, 4.61], [4.464, 2.07, 2.009], [1.694, 6.818, 5.899]], "Si": [[10.502, 9.835, 0.274], [9.72, 0.079, 7.23], [3.641, 9.268, 1.856], [8.05, 9.259, 10.656], [7.451, 5.496, 8.907], [5.329, 7.95, 3.801], [7.144, 3.168, 4.525], [8.611, 0.875, 1.848], [5.26, 1.274, 5.779], [3.94, 5.521, 0.872], [6.864, 8.228, 8.4], [6.32, 5.391, 2.792], [6.03, 2.477, 1.796], [8.879, 5.306, 4.136], [1.45, 9.896, 8.682], [5.477, 9.073, 6.02], [0.282, 3.039, 7.614], [8.616, 7.48, 2.346], [3.753, 1.269, 3.208], [8.562, 1.679, 8.623], [10.387, 3.47, 2.079], [9.65, 5.782, 6.947], [3.448, 1.527, 8.149], [2.34, 4.248, 9.263], [0.849, 6.143, 4.737], [9.956, 3.935, 10.059], [2.693, 7.996, 10.264], [9.744, 8.366, 8.172], [0.987, 7.719, 1.882], [9.447, 0.949, 4.52]]}}, "structure_relaxed_by_dft": {"cubic_cell_side_angstrom": 10.718, "positions_angstrom": {"Al": [[4.891, 10.222, 9.897], [8.4, 8.828, 5.301], [5.868, 2.768, 9.299], [1.405, 2.749, 5.054], [2.399, 4.003, 3.026], [1.684, 6.925, 7.63], [10.247, 6.798, 10.364], [5.88, 7.54, 0.43]], "N": [[9.066, 10.503, 5.675], [8.215, 8.382, 7.304], [9.872, 6.155, 5.243], [6.371, 3.659, 3.007], [6.507, 9.362, 9.82], [6.811, 6.931, 9.497], [8.89, 10.546, 0.56], [3.613, 9.382, 0.131], [0.092, 9.569, 7.582], [0.913, 10.508, 10.086], [1.324, 7.157, 0.221], [0.687, 3.626, 9.207], [2.328, 8.363, 8.62], [10.511, 6.801, 8.051], [5.157, 8.512, 2.218], [9.461, 8.495, 9.918], [9.878, 1.775, 7.514], [7.89, 6.021, 2.881]], "O": [[9.401, 2.266, 1.684], [8.93, 2.682, 9.829], [8.972, 5.289, 9.749], [6.146, 2.589, 5.632], [5.789, 10.579, 6.384], [2.518, 8.157, 2.283], [1.205, 3.13, 2.173], [2.842, 2.436, 3.964], [8.286, 2.092, 4.368], [0.233, 9.172, 1.691], [8.885, 8.314, 3.665], [5.491, 8.292, 7.436], [6.617, 8.525, 4.904], [5.455, 6.305, 3.84], [3.301, 2.996, 8.768], [4.701, 1.079, 9.151], [7.754, 4.55, 5.044], [4.293, 8.557, 4.965], [5.642, 5.715, 1.249], [8.597, 0.053, 8.521], [10.307, 4.45, 0.789], [6.269, 4.408, 8.92], [3.117, 4.486, 10.676], [9.88, 6.993, 1.438], [3.13, 10.625, 2.607], [2.425, 0.314, 8.0], [6.989, 1.174, 1.988], [3.42, 5.185, 2.346], [4.038, 1.748, 6.65], [1.608, 2.704, 6.762], [7.0, 1.988, 8.259], [1.513, 4.537, 4.518], [4.845, 0.803, 4.277], [9.236, 0.16, 3.116], [0.843, 6.71, 3.228], [7.59, 8.145, 1.166], [9.82, 4.24, 3.373], [8.082, 5.613, 7.404], [6.063, 2.906, 0.276], [10.267, 4.284, 6.926], [4.035, 6.916, 10.701], [2.449, 5.521, 8.327], [0.134, 1.696, 4.616], [4.443, 2.049, 1.996], [1.703, 6.819, 5.885]], "Si": [[10.482, 9.823, 0.264], [9.684, 0.08, 7.219], [3.624, 9.24, 1.858], [8.034, 9.249, 10.635], [7.425, 5.488, 8.892], [5.312, 7.932, 3.79], [7.134, 3.166, 4.512], [8.594, 0.877, 1.841], [5.262, 1.267, 5.762], [3.944, 5.514, 0.871], [6.843, 8.216, 8.388], [6.314, 5.376, 2.783], [6.008, 2.465, 1.786], [8.865, 5.3, 4.133], [1.442, 9.879, 8.655], [5.452, 9.043, 6.014], [0.284, 3.023, 7.608], [8.609, 7.468, 2.343], [3.736, 1.253, 3.205], [8.519, 1.689, 8.592], [10.378, 3.468, 2.078], [9.636, 5.768, 6.941], [3.433, 1.53, 8.114], [2.343, 4.237, 9.248], [0.856, 6.127, 4.732], [9.935, 3.921, 10.044], [2.693, 7.981, 10.237], [9.725, 8.346, 8.151], [0.974, 7.683, 1.867], [9.435, 0.945, 4.511]]}}, "run_times": ["melt and quench on the learned potential PET-MAD-S 1.6 (with VASP's single points, to correct its pressure), 6 runs (98 to 101 atoms): 5,594 to 6,881 s each on 4 vCPUs (AMD EPYC).", "r²SCAN+rVV10 relaxation in VASP, 6 runs (98 to 101 atoms): 273 to 425 s each on 16 vCPUs (AMD EPYC).", "r²SCAN response to a field in VASP, 4 runs (98 to 101 atoms): 902 to 1,259 s each on 16 vCPUs (AMD EPYC).", "r²SCAN+rVV10 force constants in VASP, 4 runs (98 to 101 atoms): 376 to 1,197 s each on 16 vCPUs (AMD EPYC, Intel Xeon).", "r²SCAN+rVV10 elastic constants in VASP, 6 runs (98 to 101 atoms): 673 to 1,253 s each on 16 vCPUs (AMD EPYC).", "HSE06 levels in VASP, 4 runs (98 to 101 atoms): 85 to 159 s each on 16 vCPUs (AMD EPYC, Intel Xeon).", "r²SCAN optical spectrum in VASP, 4 runs (98 to 101 atoms): 557 to 696 s each on 16 vCPUs (AMD EPYC, Intel Xeon)."]}